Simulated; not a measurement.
{"formula": "Cs3AcNb2O8", "space_group": "P-3m1", "property": "band gap", "method": {"name": "HSE06, without phonons or spin–orbit coupling, but for the values that name the coupling", "program": "dft"}, "notes": ["The change that spin–orbit coupling makes to the gap is from HSE06 made self-consistent with it."], "structure": {"cell": {"a": 6.539, "c": 8.428}, "sites": [["Cs", "1a", 0, 0, 0], ["Cs", "2d", "1/3", "2/3", 0.2991], ["Ac", "1b", 0, 0, 0.5], ["Nb", "2d", "1/3", "2/3", 0.7524], ["O", "2d", "1/3", "2/3", 0.9651], ["O", "6i", 0.1776, 0.8224, 0.6767]], "relaxed_in": "r²SCAN", "starting_structure": "a calculated one from the Alexandria database"}, "values": {"band_gap_eV": 5.98, "gap_type": "indirect", "valence_top_at": "M", "conduction_bottom_at": "Γ", "least_direct_gap_eV": 6.04, "least_direct_gap_at": "Γ", "band_gap_with_spin_orbit_eV": 5.99, "gap_type_with_spin_orbit": "indirect, but nearly direct", "least_direct_gap_with_spin_orbit_eV": 6.0}, "ground_state": {"method": "r²SCAN", "program": "dft", "energy_above_hull_meV_per_atom": 10, "band_gap_eV": 5.05, "band_gap_with_spin_orbit_eV": 5.01, "magnetic_order": "none"}, "notes_on_the_results": {"on_the_method": {"known_error": "In our tests on 35 oxides of early transition metals to which it gave over 4 eV, HSE06's gap was always wider than the measured one, mostly an edge of absorption, by 1.0 eV on average."}}, "run_times": {"this_property": ["HSE06 single point with band energies, 2 runs (14 atoms, 18 k-points): 13 s (bands at 1 k-point) and 29 s (bands at 2 k-points) on 16 vCPUs (Intel Xeon).", "HSE06+SOC single point with band energies (14 atoms, 18 k-points, bands at 1 k-point): 3.1 min on 32 vCPUs (Intel Xeon).", "Together these used 1.8 vCPU-hours."]}}